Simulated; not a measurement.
{"formula": "La2SbN", "space_group": "P4/nmm", "property": "surface energy and work function", "of": {"face": "(0 0 1)", "termination": "La, with Sb at 0.30 Å beneath it as cut"}, "method": {"name": "r²SCAN+rVV10 on a slab", "program": "dft", "known_error": "In our r²SCAN tests, work functions were 0.2 eV too low on average and up to 0.7 (37 faces of 16 crystals), and five elements' mean surface energies within 21% of measurement; compounds' are untested."}, "notes": ["The surface stress is rough: in our test on one face of a metal, it went from 0.8 to 1.9 N/m with the mesh and the thickness.", "The cut breaks 8.8 La–Sb (3.48 Å) bonds per nm², for the two new faces together.", "The slab is bare and stoichiometric. A learned potential (PET-OMat) chose its cut and starting positions, from which r²SCAN+rVV10 relaxed it. A reconstruction may have been missed, and no other thickness was tried.", "The values leave out spin–orbit coupling."], "caution": "The crystal's structure or ground state is in some doubt; see the notes after the results.", "values": {"surface_energy_J_per_m2": 0.48, "work_function_eV": 3.65, "tensile_surface_stress_averaged_over_directions_N_per_m": 0.5, "outer_atoms_move_out_from_slab_middle_A": {"La": -0.05}}, "structure": {"origin_choice": 2, "cell": {"a": 4.775, "c": 9.41}, "sites": [["La", "2a", 0.75, 0.25, 0], ["La", "2c", 0.25, 0.25, 0.3309], ["Sb", "2c", 0.25, 0.25, 0.7009], ["N", "2c", 0.25, 0.25, 0.0902]], "relaxed_in": "r²SCAN+rVV10", "starting_structure": "a calculated one, made by putting other elements into a structure from the Materials Project or the Crystallography Open Database and relaxing it with the learned potential PET-OMat", "slab": {"atoms": 16, "thickness_A": 18.8, "surface_cell": {"a": 4.78, "b": 4.78, "gamma": 90.0}}}, "ground_state": {"method": "r²SCAN+rVV10", "program": "dft", "energy_above_hull_meV_per_atom": 0, "magnetic_order": "none"}, "notes_on_the_results": {"notes": ["The remaining notes are on the crystal's structure and ground state.", "The ground state's bands, in r²SCAN+rVV10, touch or overlap only slightly, and that functional can close a real gap."]}, "run_times": {"this_property": ["The learned potential PET-OMat, first guess at the structure, which DFT may not use (8 atoms): 7 s on 4 vCPUs (AMD EPYC).", "The learned potential PET-OMat, screening and relaxations of candidate slabs, 3 runs (at most 112 atoms): from 33 s (1 face) to 2.3 min (13 faces) on 16 vCPUs (AMD EPYC), summing to 3.5 min.", "r²SCAN+rVV10 relaxation in a fixed cell, 4 runs (cell with vacuum): from 22 s (16 atoms, 64 k-points, 5 steps) to 1.8 min (24 atoms, 32 k-points, 6 steps) on 16 vCPUs (Intel Xeon), summing to 5.3 min.", "r²SCAN+rVV10 single point, 7 runs: from 15 s (8 atoms, 1,008 k-points) to 82 s (24 atoms, 72 k-points, cell with vacuum) on 16 vCPUs (Intel Xeon), summing to 5.4 min.", "r²SCAN+rVV10 single point with band energies, 3 runs (24 atoms, 72 k-points, bands at 18 k-points, cell with vacuum): 52 to 87 s each on 16 vCPUs, summing to 3.2 min.", "Together these used 4.7 vCPU-hours.", "These runs were for 4 cuts of its faces together."]}}